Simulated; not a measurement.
{"formula": "NbSe3", "space_group": "P2_1/m", "property": "the elastic constants, and the bulk, shear and Young's moduli", "method": {"name": "small strains, starting from the crystal as relaxed in MS2", "program": "VASP 6.6.1", "run_in": "MS2", "as_run": ["VASP strained the relaxed crystal, in MS2."], "by_quantity": ["bulk modulus: MS2, Hill's mean"], "in_general": "The cell is strained slightly along each independent direction, its atoms are relaxed, and the elastic constants are read from the stresses, in the ground state's own method and magnetic order. The moduli are Hill's means for a dense polycrystal at 0 K. They say how a perfect crystal gives at first, and nothing of when it yields or breaks. Our DFT code, VASP or ABINIT gives the forces and stresses, and our own scripts fit the constants to them. Outside our DFT code they also relax the atoms, and they correct VASP's stress for its cutoff."}, "notes": ["VASP strained the relaxed crystal, in MS2."], "caution": "Some of these results are doubtful; see the notes after them.", "structure": {"cell": {"a": 10.352, "b": 3.483, "c": 15.798, "beta": 110.25}, "sites": [["Nb", "2e", 0.0371, 0.25, 0.385], ["Nb", "2e", 0.3369, 0.25, 0.0362], ["Nb", "2e", 0.3793, 0.25, 0.7115], ["Se", "2e", 0.1207, 0.25, 0.5696], ["Se", "2e", 0.4168, 0.25, 0.2192], ["Se", "2e", 0.4596, 0.25, 0.9068], ["Se", "2e", 0.5906, 0.25, 0.4052], ["Se", "2e", 0.7566, 0.25, 0.5766], ["Se", "2e", 0.7847, 0.25, 0.2505], ["Se", "2e", 0.8272, 0.25, 0.078], ["Se", "2e", 0.8291, 0.25, 0.9273], ["Se", "2e", 0.9351, 0.25, 0.7325]], "relaxed_in": "MS2", "starting_structure": "a measured one from the Crystallography Open Database"}, "values": {"bulk_modulus_in_GPa": 28, "shear_modulus_in_GPa": 19, "Young's_modulus_in_GPa": 46}, "notes_on_the_results": {"notes": ["Elastic constants in GPa (atoms relaxed under strains of about 2%, x along a and y in the plane of a and b): C₁₁ = 23.4, C₁₂ = 7.9, C₁₃ = 14.3, C₂₂ = 147, C₂₃ = 17.1, C₃₃ = 84.2, C₄₄ = 33.0, C₅₅ = 16.5, C₆₆ = 10.0, C₁₅ = 4.0, C₂₅ = 4.9, C₃₅ = 22.2, C₄₆ = 11.9.", "A polycrystal, by Hill's mean: bulk modulus 27.7 GPa, shear modulus 18.9 GPa, Young's modulus 46.2 GPa, Poisson's ratio 0.22. The crystal is so anisotropic that the mean is only a rough guide, since Reuss's and Voigt's bounds put the bulk modulus between 18.4 and 37.0 GPa and the shear modulus between 11.5 and 26.3 GPa.", "A strain moves atoms by up to 0.15 Å, so a constant may depend on the strain's size."]}, "run_times": {"this_calculation": ["The learned potential PET-OMat, finite-difference Hessian to precondition DFT's relaxation, 9 runs (24 atoms): 10 to 13 s each on 4 vCPUs, summing to 1.7 min.", "VASP, MS2 relaxation in a fixed cell for the elastic constants, 9 runs (24 atoms, 408 k-points): from 39 min (2 steps) to 2.7 h (5 steps) on 32 vCPUs, summing to 14 h.", "VASP, MS2 single point for the elastic constants (24 atoms, 408 k-points): 27 min on 32 vCPUs (AMD EPYC).", "Together these used 468 vCPU-hours."]}}